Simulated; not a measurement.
{"formula": "Ti3TlC", "space_group": "Pm-3m", "property": "magnetic ground state among collinear orders", "method": {"name": "r²SCAN", "program": "dft", "known_error": "On metals with no moment on V to Ni or in an f shell in our tests, it told rightly whether a magnet has a net moment or is an antiferromagnet in 4 of 7, gave moments to 7 of 18 that have no magnetic order, and made weak magnets' moments several times too large. Its competing phases and elements may have used one too. Put on one zero, their energies agreed within 0.13 meV per atom in nine of ten, but about one magnetic run in fifty ended in another state."}, "notes": ["The moments are spins alone, and a site's is that within a sphere whose radius is about 0.4 of its atom's shortest bond.", "The values with spin–orbit coupling rest on a further run, with no atom moved and the spins started along c. All the others leave it out."], "caution": "Some of these results are doubtful; see the notes after them.", "structure": {"cell": {"a": 4.242}, "sites": [["Ti", "3c", 0, 0.5, 0.5], ["Tl", "1a", 0, 0, 0], ["C", "1b", 0.5, 0.5, 0.5]], "relaxed_in": "r²SCAN", "starting_structure": "a calculated one from the Materials Project"}, "values": {"magnetic_order": "antiferromagnetic", "kind_of_order_is_decided_in_this_method": true, "net_moment_μB_per_formula_unit": 0.0, "site_moments_μB": {"Ti": [0.27, -0.27, 0.0]}, "with_spin_orbit": {"sizes_of_spin_moments_μB": {"Ti": {"from": 0.0, "to": 0.29}}}, "without_it_on_the_same_k_points": {"sizes_of_spin_moments_μB": {"Ti": {"from": 0.0, "to": 0.28}}}, "list_of_orders": [{"order": "the ground state's order (spins opposed in half of the other Ti–Ti pairs at 4.24 Å)", "energy_meV_per_magnetic_atom": -6.1}, {"order": "parallel spins", "energy_meV_per_magnetic_atom": 0}, {"order": "no moments", "energy_meV_per_magnetic_atom": 3.2}]}, "ground_state": {"method": "r²SCAN", "program": "dft", "energy_above_hull_meV_per_atom": 15}, "notes_on_the_results": {"notes": ["By their coarse meshes of k-points, the list's energies can be several meV off.", "Spins are parallel out to 3.00 Å, and opposed in 1/3 of the Ti–Ti pairs at 4.24 Å and in all at 5.20 Å. The spins form alternating (100) layers, 4.2 Å apart. DFT often gives a metal weak moments that the real one lacks, so this one's may not be real.", "This is the lowest state found from six collinear starts. The list's distances and energies, per magnetic atom, are from rougher runs with fewer k-points, on the structure relaxed from parallel spins. With the full k-points, and relaxed only where that promised a gain, this state lies 5.8 meV per magnetic atom below parallel spins. Relaxing this order promised next to no gain, so its structure is the one to which the parallel start relaxed. The atoms that count as magnetic here are 2/3 of the Ti."]}}